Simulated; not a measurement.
{"formula": "Ba2MoO5", "space_group": "I4mm", "property": "piezoelectric response", "method": {"name": "r²SCAN, from the Berry phases and stresses of strained cells, the Born charges and the vibrations at Γ, at 0 K", "program": "dft", "known_error": "In our tests of r²SCAN on three crystals like wurtzite, d₃₃ was 2 to 20% from the measured one, and a soft crystal's coefficients, or those whose electrons' and atoms' parts largely cancel, can be much further off."}, "notes": ["The coefficients are the independent ones of one domain, in Voigt's notation, with x along a and y in the plane of a and b. e is for a held strain, and d for a free crystal. Both change sign in the inverted crystal.", "The remaining notes are on the crystal's structure and ground state.", "In a wide-gap oxide of Ti, V, Nb, Ta, Mo or W, the gap in r²SCAN is typically 0 to 15% below the measured edge of absorption, by our tests."], "caution": "The crystal's structure or ground state is in some doubt; see the notes after the results.", "values": {"largest_longitudinal_e_C_per_m2": null, "largest_longitudinal_d_pC_per_N": null, "largest_shear_d_pC_per_N": null, "size_of_hydrostatic_d_pC_per_N": null, "largest_longitudinal_g_mV_m_per_N": null, "largest_thickness_coupling_k2_percent": null, "largest_shear_thickness_coupling_k2_percent": null, "largest_clamped_film_e31f_C_per_m2": null, "largest_harvesting_figure_GPa": null, "e_C_per_m2": null, "d_pC_per_N": null}, "structure": {"cell": {"a": 6.161, "c": 7.734}, "sites": [["Ba", "4b", 0, 0.5, 0], ["Mo", "2a", 0, 0, 0.254], ["O", "2a", 0, 0, 0.4802], ["O", "8c", 0.2087, 0.2087, 0.1916]], "relaxed_in": "r²SCAN", "starting_structure": "a calculated one from the Alexandria database"}, "ground_state": {"method": "r²SCAN", "program": "dft", "energy_above_hull_meV_per_atom": 96, "magnetic_order": "none"}, "notes_on_the_results": {"notes": ["No reliable coefficients were found. With the atoms free, the lowest eigenvalue of the elastic constants, which counts a shear's constant twice, is −20.2 GPa, and still −9.8 GPa with the vibrations and strains stiffened by their likely error, so in this method the structure is mechanically unstable. The lowest eigenvalue belongs to the strain ε₆, with x along a and y in the plane of a and b. What the strained cells gave in r²SCAN follows. Those numbers are for a cell that is held in this shape, and don't count as results. Elastic constants, with the atoms free and no field: C₁₁ = 89.8, C₁₂ = 31.5, C₁₃ = 19.2, C₃₃ = 45.0, C₄₄ = 12.1 and C₆₆ = −10.1 GPa. Piezoelectric stress coefficients, with x along a and y in the plane of a and b: e₁₅ = 0.14, e₃₁ = 0.71 and e₃₃ = 1.15 C/m².", "The remaining notes are on the crystal's structure and ground state.", "The crystal lies 96 meV per atom above another structure of this formula, one built by analogy with a form of Ba₂IrO₅, in space group Pna2_1."]}, "run_times": {"this_property": ["r²SCAN DFPT Γ-point phonons, permittivity and Born charges with their ground state (8 atoms, 75 k-points, further k-points of its own for the field's response): 12 s on 16 vCPUs (Intel Xeon).", "r²SCAN single point with Berry-phase polarisation, 5 runs (8 atoms, 5×5×5 k-mesh): 6 to 13 s each on 4 vCPUs, summing to 51 s.", "Together these used 6.6 vCPU-minutes."]}}